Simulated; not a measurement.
{"formula": "La4Zn3In", "space_group": "R-3m", "property": "optical response and colour of a metal", "method": {"name": "r²SCAN", "program": "dft", "known_error": "In our tests on 21 metals, its reflectance near 633 nm missed the measured one by 4 percentage points in the median, but by 19 to 28 in copper, TiN and AuAl₂, and in an earlier test by 38 in VN."}, "notes": ["The spectrum is that of independent particles, without local fields or spin–orbit coupling. The free electrons' damping isn't calculated, but taken as 0.1 eV. The transitions between bands are smeared by 0.1 eV, and their lifetimes, which would smooth peaks and dips, are left out.", "A reflectance is a flat surface's at normal incidence, and the colour is that of its mirror reflection in daylight. They and ε are means over polarisations. The film is free-standing and has that mean ε, and the sunlight is AM1.5G. The sphere is far smaller than the wavelength, and a value for a range is a mean over photon energy. The dip is the lowest clear local minimum from 390 to 750 nm, and its place is only rough.", "r²SCAN misplaces the f levels of La, so the transitions from or to them are unreliable.", "The lowest plasmon is taken as the first energy at which ε₁ rises through zero with an ε₂ under 2, or under 5 if that zero is sharp. The strongest peak of energy loss can lie far higher. Over 8 eV ε₁ often grazes zero, so the plasmon can be many eV wide, and another zero could have counted. Its energy hasn't been tested against measurement."], "structure": {"cell": {"a": 5.375, "c": 26.54}, "sites": [["La", "6c", 0, 0, 0.1199], ["La", "6c", 0, 0, 0.369], ["Zn", "3a", 0, 0, 0], ["Zn", "6c", 0, 0, 0.2478], ["In", "3b", 0, 0, 0.5]], "relaxed_in": "r²SCAN", "starting_structure": "a calculated one from the Alexandria database"}, "values": {"unscreened_plasma_energy_of_free_electrons_eV": 3.34, "least_unscreened_plasma_energy_over_polarisations_eV": 3.14, "polarisation_of_plasmon_and_onset": "none, as they are those of the mean ε", "lowest_plasmon_eV": 11.7, "interband_onset_eV": null, "reflectance_percent": {"450 nm": 61, "550 nm": 62, "633 nm": 58, "650 nm": 58}, "permittivity_at_633_nm": {"ε1": -3.5, "ε2": 22}, "dip_in_reflectance": {"wavelength_nm": 400, "reflectance_percent": 50}, "interband_ε2": {"0.5 eV": 52, "0.75 eV": 32, "1 eV": 34, "1.25 eV": 36, "1.5 eV": 28, "2 eV": 22, "3 eV": 8.6, "5 eV": 5.7}, "plasmonic_quality_−ε1/ε2_at_633_nm": 0.16, "colour_CIELAB": {"L*": 83, "a*": -4, "b*": 1, "C*": 4}, "sunlight_absorbed_by_an_opaque_piece_percent": 39, "daylight_through_a_10_nm_film_percent": 21, "width_of_hyperbolic_range_eV": 0.0, "absorption_of_a_small_sphere_in_water_um2_per_um3": {"400 to 700 nm": 19, "700 to 1350 nm": 4.8}, "mean_interband_ε2_from_800_to_2500_nm": 34}, "ground_state": {"method": "r²SCAN", "program": "dft", "energy_above_hull_meV_per_atom": 21, "magnetic_order": "none"}, "notes_on_the_results": {"notes": ["The free electrons' plasma energy is 3.34 eV (3.4 across c and 3.1 along c). The mean ε₁ first rises through zero at 0.84 eV, but with an ε₂ of 33 that is too damped to count as a plasmon. The lowest zero that is sharp, or has little loss, is the plasmon at 11.70 eV.", "Up to 8 eV, the mean ε₂ of the transitions between bands has a local peak of 6.7 at 4.5 eV. It is already over 1 at 0.3 eV, the lowest energy that is looked at, so no onset is given. A clear window, in which it stays under 1 just above the plasmon, is looked for only where the plasmon lies under 5 eV.", "Between 0.5 and 5 eV, a small sphere of it in water absorbs with its most prominent peak at 3.96 eV, where its cross-section for each volume is 76 μm² per μm³ and ε is −2.3 + 5.2i for the polarisation that absorbs most. The sphere's plasmon needs ε₁ near −3.5 and a small ε₂.", "From 1.19 eV to 1.35 eV, ε₁ is negative for one polarisation and positive for another. But to count as hyperbolic it has to be larger in size than ε₂ in both, and no such range is 0.05 eV wide. Within that stretch it comes nearest at 1.23 eV, where ε is −2.2 + 38i across c and 2.0 + 35i along c."]}, "run_times": {"this_property": ["r²SCAN single point with independent-particle optics (8 atoms, 256 k-points, 109 empty bands, k·p interpolation between the k-points): 31 min on 4 vCPUs (AMD EPYC)."]}}